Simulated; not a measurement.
{"formula": "BaMnIn2I6", "space_group": "R3", "property": "altermagnetism and spin splitting", "method": {"name": "r²SCAN+U+rVV10 (U = 1.7 eV on Mn)", "program": "dft", "known_error": "Its classing of a given order agreed with a second analysis for all 137 antiferromagnets in our tests, so it is as sure as the calculated order and structure."}, "notes": ["These values belong to the calculated collinear order, which may well not be the real one, and another order would have others.", "The values leave out spin–orbit coupling.", "The remaining notes are on the crystal's structure and ground state.", "In our tests on five chlorides and bromides, the gap in r²SCAN with a U was up to 1.5 eV too narrow.", "r²SCAN+U+rVV10 can choose the wrong magnetic order, or give one to a crystal that really has none."], "caution": "The crystal's structure or ground state is in some doubt; see the notes after the results.", "structure": {"cell": {"a": 8.497, "c": 20.708}, "sites": [["Ba", "3a", 0, 0, 0], ["Mn", "3a", 0, 0, 0.4953], ["In", "3a", 0, 0, 0.2868], ["In", "3a", 0, 0, 0.7959], ["I", "9b", 0.0248, 0.4045, 0.237], ["I", "9b", 0.0687, 0.687, 0.0752]], "relaxed_in": "r²SCAN+U+rVV10 (U = 1.7 eV on Mn)", "starting_structure": "a calculated one from the Alexandria database"}, "values": {"is_altermagnet": false, "largest_spin_moment_within_a_sphere_μB": 4.63}, "ground_state": {"method": "r²SCAN+U+rVV10", "program": "dft", "energy_above_hull_meV_per_atom": 105, "magnetic_order": "antiferromagnetic", "kind_of_order_is_decided_in_this_method": false}, "notes_on_the_results": {"notes": ["In the calculated order, spins are opposed in 1/3 of the Mn–Mn pairs at 8.47 Å and in 2/3 at 8.50 Å. The real crystal's pattern can be another.", "It isn't an altermagnet, since a translation takes one spin's atoms to the other's, which makes the two spins' bands the same at every k-point. None of the orders that were searched is one.", "The remaining notes are on the crystal's structure and ground state.", "The magnetic order is undecided, since the lowest states are too close to rank with confidence. The spins lie 8.5 Å or more apart and hardly couple, so they would be paramagnetic at all but the lowest temperatures.", "The gap depends on the order: in r²SCAN+U+rVV10 and on the same k-points, another state, with a net moment of 5.0 μB per formula unit, has a gap that is 0.06 eV narrower."]}}